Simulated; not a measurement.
{"formula": "CsNaPtBi2", "space_group": "Cmcm", "property": "Bader charges", "method": {"name": "r²SCAN+rVV10, with Bader's analysis of the density", "program": "our DFT code", "known_error": "In our tests on over 100 crystals, our DFT code's and VASP's mean charges of an element differed by 0.01 e in the median, and by about 0.3 e at most, in perchlorates, where our DFT code's match a calculation with all the electrons."}, "notes": ["A Bader charge is not an oxidation state: in a salt it's usually smaller, and in an alloy it also counts how the atoms share the space.", "Our own script averages the atoms' charges, and gives any maximum of the density on a bond between two like atoms of a non-metal or metalloid to those atoms.", "The values leave out spin–orbit coupling.", "The remaining notes are on the crystal's structure and ground state.", "Without spin–orbit coupling, the gap in r²SCAN+rVV10 of a compound of Pb, Bi or Po can be far wider than the real one, as it is in PbTe and Bi₂Te₃."], "values": {"mean_charges_e": {"Cs": 0.67, "Na": 0.83, "Pt": -0.88, "Bi": -0.31}, "mean_basin_volumes_Å3": {"Cs": 37.8, "Na": 11.2, "Pt": 28.6, "Bi": 43.3}}, "structure": {"cell": {"a": 7.333, "b": 13.747, "c": 6.517}, "sites": [["Cs", "4c", 0, 0.3914, 0.25], ["Na", "4c", 0, 0.8225, 0.25], ["Pt", "4a", 0, 0, 0], ["Bi", "8g", 0.2029, 0.1197, 0.25]], "relaxed_in": "r²SCAN+rVV10", "starting_structure": "a calculated one, made by putting other elements into a structure from the Materials Project or the Crystallography Open Database and relaxing it with the learned potential PET-OMat"}, "ground_state": {"method": "r²SCAN+rVV10", "program": "our DFT code", "energy_above_hull_meV_per_atom": 30, "magnetic_order": "none"}, "run_times": {"this_property": ["Our DFT code, r²SCAN+rVV10 single point with Bader charges (10 atoms, 120 k-points): 43 s on 4 vCPUs (Intel Xeon)."]}}